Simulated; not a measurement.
{"formula": "Ca2YAu", "space_group": "P4mm", "property": "orbital make-up of the electronic states", "method": {"name": "r²SCAN, with Löwdin's projections of the states", "program": "our DFT code", "known_error": "In our tests on 61 crystals, our DFT code and VASP agreed within 0.05 eV on a centre and 1 point on a share nine times in ten, but another choice of orbitals often changes a share by 10 to 60% of itself, and typically moves a centre by 0.1 eV, or by 0.3 for an early metal's d and 0.7 for a metal's p."}, "notes": ["Our DFT code projects the states on free atoms' orbitals, made orthogonal by Löwdin's method, and our own script averages over energy, so counts and shares are approximate.", "A shell's centre is the mean energy of the middle 80% of its filled states, over all its element's atoms, and its marks are the means around their 10% and 90% points. Its count includes its share of the bonds, so a formally empty shell has one too.", "Energies are from the Fermi level, and states are counted down to −12 eV, or −17 for Y 4d. A shell may have gaps between its marks, so its centre is a mean and needn't be a level. Weight in a distant band can pull a mark far out, and the centre too.", "Densities of states are of both spins, and are converged to about 5%, except beside narrow peaks and in dips. Those at the Fermi level are averaged over about 0.1 eV, so beside a steep edge they take in its tail.", "The rest of the states lies in shells that aren't named, such as most elements' outer s, or in no orbital, as between the atoms. Most metals' empty p shells aren't projected on, so their neighbours' counts and shares take in part of that weight.", "The empty d shell of Ca is projected on for the shares, and not for the counts.", "The d shells of Ca and Y are wide enough to take in part of the neighbours' states, so their weight in the filled states and at the Fermi level can be too high.", "These states are calculated without spin–orbit coupling, which would split Au 5d."], "caution": "The crystal's structure or ground state is in some doubt; see the notes after the results.", "structure": {"cell": {"a": 3.668, "c": 9.498}, "sites": [["Ca", "1a", 0, 0, 0], ["Ca", "1b", 0.5, 0.5, 0.3337], ["Y", "1a", 0, 0, 0.6402], ["Au", "1b", 0.5, 0.5, 0.7969]], "relaxed_in": "r²SCAN", "starting_structure": "a calculated one from the Alexandria database"}, "values": {"filled_shells": {"Y 4d": {"electrons_per_atom": 2.3, "centre_eV": -1.71, "lower_mark_eV": -5.1, "upper_mark_eV": -0.2}, "Au 5d": {"electrons_per_atom": 9.7, "centre_eV": -4.97, "lower_mark_eV": -5.4, "upper_mark_eV": -4.4}}, "states_at_the_fermi_level_per_eV_per_atom": 0.69, "mean_states_per_eV_per_atom_in_ranges_from_the_fermi_level": {"−1.5 to 0 eV": 0.68, "−0.3 to 0 eV": 0.92, "0 to 0.3 eV": 0.7, "0 to 1.5 eV": 1.06}, "shares_at_the_fermi_level_percent": {"Ca 3d": 35, "Y 4d": 34, "Au 5d": 3, "the rest": 28}, "states_at_the_fermi_level_per_eV_per_atom_of_its_element": {"Ca 3d": 0.49, "Y 4d": 0.93, "Au 5d": 0.079}}, "ground_state": {"method": "r²SCAN", "program": "our DFT code", "energy_above_hull_meV_per_atom": 86, "magnetic_order": "ferromagnetic", "kind_of_order_is_decided_in_this_method": false}, "notes_on_the_results": {"notes": ["Within 1.5 eV of the Fermi level the density of states, per eV and atom and averaged over about 0.1 eV, is highest (1.68) at the upper end of that range. Within 1.5 eV of the Fermi level it is lowest (0.34) at −0.65 eV.", "The remaining notes are on the crystal's structure and ground state.", "The magnetic order is undecided, since no order with opposed spins was tried. DFT often gives a metal weak moments that the real one lacks, so this one's may not be real."]}, "run_times": {"this_property": ["Our DFT code, r²SCAN single point with density of states, 4 runs (4 atoms, 2,268-point k-mesh for the density of states, spin-polarised): from 40 s (400 k-points) to 2.4 min (1,350 k-points) on 16 vCPUs, summing to 4.5 min.", "Of these, the runs added for the analysis of the shells (methods run: r²SCAN) used 48 vCPU-minutes.", "Of these, the runs added for the analysis of the Fermi level (methods run: r²SCAN) used 24 vCPU-minutes.", "A calculation may also rest on runs that weren't added for it."]}}